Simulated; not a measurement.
{"formula": "Ho2Cr2C3", "space_group": "C2/m", "property": "plasma frequency and Fermi velocity", "method": {"name": "r²SCAN", "program": "Our DFT code and BoltzTraP2 26.3.1", "known_error": "In our tests on 28 metals, its plasma frequencies missed the measured ones by 13% in the median and were mostly too high, most of all in the magnets Fe and FeSn, at 1.7 and 2.6 times the measured."}, "notes": ["BoltzTraP2 interpolated the bands from 819 irreducible k-points. The sums over the Fermi surface are at 300 K, without spin–orbit coupling. The plasma frequency is Drude's, unscreened. All electrons are taken to have one mean free path λ, which isn't calculated. Correlations that make electrons heavier are left out.", "These are the figures of the magnetic order that is given, and can change much with that order.", "The remaining notes are on the crystal's structure and ground state.", "Ho is calculated as trivalent, with its 4f electrons held in the core, so their moment and levels are left out. Its PAW file is pslibrary's, regenerated with an added f projector that was set by agreement with VASP.", "r²SCAN can give a metal moments that are too large, or that the real one lacks, and can choose the wrong order."], "values": {"plasma_frequency_eV": 2.19, "rms_fermi_velocity_1e5_m_per_s": 2.57, "resistivity_times_mean_free_path_1e-16_ohm_m2": 27.2, "lowest_plasma_frequency_eV": 1.56, "highest_plasma_frequency_eV": 3.01, "resistivity_times_mean_free_path_along_best_axis_1e-16_ohm_m2": 14.7, "resistivity_times_mean_free_path_along_worst_axis_1e-16_ohm_m2": 53.2}, "structure": {"cell": {"a": 10.382, "b": 3.369, "c": 5.51, "beta": 105.88}, "sites": [["Ho", "4i", 0.3937, 0, 0.6832], ["Cr", "4i", 0.1559, 0, 0.8886], ["C", "2a", 0, 0, 0], ["C", "4i", 0.2857, 0, 0.2305]], "relaxed_in": "r²SCAN", "starting_structure": "a calculated one from the Materials Project"}, "ground_state": {"method": "r²SCAN", "program": "our DFT code", "energy_above_hull_meV_per_atom": 0, "magnetic_order_without_4f_moments": "antiferromagnetic"}, "notes_on_the_results": {"notes": ["The plasma frequency is 3.01 eV along b, 1.70 along c and 1.56 normal to the bc plane, with a root mean square of 2.19. On their own k-mesh, these sums have 0.37 states per eV and atom at the Fermi level.", "The resistivity times λ is 14.7 × 10⁻¹⁶ Ω m² along b, 42.6 at 5° from c and 53.2 at 5° from the normal to the bc plane, with a harmonic mean of 27.2."]}, "run_times": {"this_property": ["Our DFT code, r²SCAN single point with band energies, 6 runs (14 atoms, 486 k-points, spin-polarised): from 34 s (bands at 112 k-points) to 52 s (bands at 410 k-points) on 16 vCPUs (AMD EPYC), summing to 4.5 min.", "BoltzTraP2, band interpolation and Boltzmann transport, 3 runs (14 atoms): from 4 s (12 bands, 112 irreducible k-points) to 7 s (14 bands, 819 irreducible k-points) on 4 vCPUs (AMD EPYC), summing to 15 s.", "Together these used 74 vCPU-minutes."]}}